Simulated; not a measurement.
{"formula": "Ca2AuO2Cl", "space_group": "R-3m", "property": "electric field gradients and quadrupole couplings", "method": {"name": "r²SCAN", "program": "dft", "known_error": "These runs use's own PAW data, which differ from the ground state's."}, "notes": ["The gradients are for atoms at rest. Vzz is the tensor's principal value of largest size. A coupling is the size of eQVzz/h, for the isotope's tabulated quadrupole moment Q (Stone, IAEA, INDC(NDS)-0833, 2021).", "Spin–orbit coupling is left out, which can move the gradients at and beside Au. In our tests it moved some heavy elements' by next to nothing, and Bi's in Bi₂Se₃ by over half.", "The remaining notes are on the crystal's structure and ground state.", "In our tests on compounds of Rh, Ir, Pd, Pt or Au with oxygen or a halogen, the gap in r²SCAN was typically 30 to 50% narrower than HSE06's, which may itself be too wide.", "With spin–orbit coupling a gap in r²SCAN is usually too narrow, so it needn't be nearer the real one than the gap without."], "values": {"sites": {"Ca": {"Vzz_1e21_V_per_m2": 5.7, "asymmetry": 0.0, "isotope": "43Ca", "quadrupole_coupling_size_MHz": 5.63, "highest_NQR_line_MHz": 1.21}, "Au": {"Vzz_1e21_V_per_m2": -45.1, "asymmetry": 0.0, "Vzz_axis": "along c (towards a neighbouring O)", "isotope": "197Au", "quadrupole_coupling_size_MHz": 596, "highest_NQR_line_MHz": 298}, "O": {"Vzz_1e21_V_per_m2": 9.94, "asymmetry": 0.0, "isotope": "17O", "quadrupole_coupling_size_MHz": 6.15, "highest_NQR_line_MHz": 1.85}, "Cl": {"Vzz_1e21_V_per_m2": 1.61, "asymmetry": 0.0, "isotope": "35Cl", "quadrupole_coupling_size_MHz": 3.18, "highest_NQR_line_MHz": 1.59}}}, "structure": {"cell": {"a": 3.757, "c": 27.787}, "sites": [["Ca", "6c", 0, 0, 0.2404], ["Au", "3a", 0, 0, 0], ["O", "6c", 0, 0, 0.0725], ["Cl", "3b", 0, 0, 0.5]], "relaxed_in": "r²SCAN", "starting_structure": "a calculated one, made by putting other elements into a structure from the Materials Project or the Crystallography Open Database and relaxing it with the learned potential PET-OMat"}, "ground_state": {"method": "r²SCAN", "program": "dft", "energy_above_hull_meV_per_atom": 0, "magnetic_order": "none"}, "notes_on_the_results": {"notes": ["By Löwdin's projections in the DFT code, Au's d orbitals hold 9.51 electrons, and dxy + dx²−y² − (dxz + dyz)/2 − dz² is +0.41, with z along the axis of Vzz. These counts move charge from anions to cations, so they compare only between sites with like neighbours, and to about 0.03 electron. A positive imbalance makes Vzz more positive, but uneven p orbitals, which aren't counted, often outweigh it.", "The gradient at Au is less sure than the known error says. Those of linear gold(I) were 11 to 38% too small, and those of square-planar gold(III) up to 1.9 mm/s off, most of all where the measured one is near zero."]}, "run_times": {"this_property": ["r²SCAN single point with electric field gradients (6 atoms, 432 k-points): 10 s on 4 vCPUs (Intel Xeon).", "r²SCAN single point (6 atoms, 432 k-points): 12 s on 4 vCPUs (Intel Xeon).", "Together these used 88 vCPU-seconds."]}}